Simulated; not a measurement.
{"fragment": "CH3CHNHCH3", "formula": "C3H8N", "face": "Ir(111)", "about": "Part of a network of reactions for the thermal atomic layer deposition of Ir on itself. The slab was cut from the crystal at rev-vdW-DF2's lattice (a = 3.859 Å), and is 11.1 Å thick, with its lowest 67% of atoms held. In rev-vdW-DF2's tests of this slab with Cl, CO and an adatom, a finer k-mesh than the energies' moved an energy of adsorption by up to 0.02 eV (1.0%), a wider cell (where the site was the same) by 0.05 eV (2.3%), and more held layers by 0.06 eV (2.9%), where the percentages are of those energies' mean size.", "method": "Plane-wave PAW DFT. rev-vdW-DF2 made the structures and vibrations, from starts that learned potentials proposed, and r²SCAN+rVV10, optB88-vdW and RPBE are single points on those structures. optB88-vdW is close kin to rev-vdW-DF2, so their agreement shows little, and RPBE has no dispersion, so it binds large fragments too weakly. A star marks what is adsorbed. Each fragment is alone in its cell on a clean face, where a film that grows is crowded and rough. Energies are electronic, with no zero-point energy unless they say so. The slab is Ir96, with its lowest 64 atoms held, in a cell of 1.03 nm² by 27.5 Å, with a dipole correction. Its k-mesh is 2×2 shifted for structures and 3×3 shifted for energies, which are extrapolated from a Gaussian smearing of 0.2 eV. Each energy had a search for lower electronic states. rev-vdW-DF2's also tested for a magnet, and the other methods have spin only where it found one. Free molecules and solids were relaxed in rev-vdW-DF2 too, in cells and meshes of their own, and each method has one cutoff for them and the slab. Atoms count as bonded within 1.22 times the sum of their covalent radii plus 0.1 Å, and hollows of different stacking aren't told apart. Wavenumbers are with the slab held still, so by the reduced mass the stretch of a bond to one of its atoms is too low, by up to about half where that atom is much the lighter.", "search": "The learned potential PET-MAD relaxed 112 starts, which were made by docking it at random sites. It then tried 64 changes to the lowest. Another learned potential relaxed 144 more starts. DFT relaxed 2 of the proposed structures.", "known_errors": ["Against 9 binding energies of H, O and small molecules on Ru, Rh and Ir, derived from measurements, the mean absolute error was 0.33 eV (29% of the mean size) in rev-vdW-DF2, 0.49 (43%) in r²SCAN+rVV10, 0.33 (29%) in optB88-vdW and 0.29 (25%) in RPBE. In rev-vdW-DF2, all of them were too strong. RPBE's error is mostly that of NH₃ and two alkanes, which it binds too weakly or not at all. In rev-vdW-DF2, 7 differences between them of over 0.2 eV (0.61 on average) were 25% off, and 100% had the right sign. So rev-vdW-DF2 missed our pass mark (0.2 eV and 25%, with differences under 50% off and 85% right in sign). Trends between faces are barely tested. No measured case had a halogen, a precursor or a large ligand, or was on Mo or a compound.", "A random 75 early fragments were searched again, about three times as hard and from another seed. In rev-vdW-DF2 that found a state over 0.1 eV lower (3% of a mean formation energy) in 6 of them, by at most 0.8 eV. The larger ones among them had had about 50 to 65 starts on PET-MAD, where later ones have 112."], "formation_energy_eV": {"reaction": "3 CH4(g) + NH3(g) → CH3CHNHCH3* + 3.5 H2(g)", "rev-vdW-DF2": 1.02, "r²SCAN+rVV10": 1.08, "optB88-vdW": 1.01, "RPBE": 2.71, "range": "1.70 eV, 117% of their mean size (0.07 eV without RPBE)", "signs": "agree"}, "in_rev-vdW-DF2": {"bonded": "C to 1 Ir; N to 1 Ir", "bonds_to_the_slab_Å": {"C5–Ir(s)": [2.12], "N7–Ir(s)": [2.14]}, "own_bonds_Å": {"C1–C5": 1.52, "C5–N7": 1.5, "N7–C9": 1.48}, "bader_charge_e": 0.08, "bader_charges_e": {"C1": 0.02, "C5": 0.16, "N7": -0.91, "C9": 0.29}, "work_function_eV": {"clean": 5.75, "with_it": 4.55}, "d_band_centre_of_the_bonded_atoms_when_clean_eV": -2.13, "largest_move_of_a_slab_atom_Å": 0.14, "wavenumbers_cm-1": "79 95 136 227 247 256 266 314 343 523 588 783 927 981 994 1025 1028 1091 1143 1185 1295 1349 1377 1393 1418 1429 1433 1436 2897 2934 2948 2969 3014 3020 3041 3302", "poses_and_their_eV_above_it_on_the_structures_mesh": [["C to 1 Ir; N to 1 Ir", 0.0], ["C to 1 Ir; N to 1 Ir", 0.14]], "structure_Å": "C1 0.00 0.00 3.11; H2 -1.09 0.17 3.12; H3 0.17 -1.05 2.81; H4 0.38 0.14 4.14; C5 0.67 0.97 2.15; H6 0.49 2.01 2.47; N7 2.16 0.79 2.14; H8 2.36 -0.20 2.36; C9 2.89 1.65 3.10; H10 2.50 1.49 4.12; H11 3.96 1.40 3.06; H12 2.75 2.70 2.81; Ir(s) 0.02 0.88 0.14; Ir(s) 2.73 0.90 0.08"}, "run_times": ["a search for a fragment's poses with the learned potential PET-MAD (108 atoms): 685 s on 16 vCPUs (Intel Xeon).", "relaxations with a learned potential, and not DFT (108 atoms): 22 s on one shared H100.", "rev-vdW-DF2 relaxation of a slab, 3 runs (96 to 108 atoms): 58 to 142 s each on 16 vCPUs (AMD EPYC).", "rev-vdW-DF2 single point on a slab, with a search for lower electronic states, 3 runs (96 to 108 atoms): 30 to 469 s each on 16 vCPUs (AMD EPYC).", "r²SCAN+rVV10 single point on a slab, with a search for lower electronic states, 2 runs (96 to 108 atoms): 206 to 235 s each on 16 vCPUs (AMD EPYC).", "optB88-vdW single point on a slab, with a search for lower electronic states, 2 runs (96 to 108 atoms): 52 to 298 s each on 16 vCPUs (AMD EPYC, Intel Xeon).", "RPBE single point on a slab, with a search for lower electronic states, 2 runs (96 to 108 atoms): 39 to 54 s each on 16 vCPUs (AMD EPYC).", "rev-vdW-DF2 force constants of an adsorbate by finite differences in the DFT code, 2 runs (108 atoms): 595 to 774 s each on 16 vCPUs (AMD EPYC)."]}